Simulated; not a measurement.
{"formula": "MgHg3Te4", "space_group": "P-43m", "property": "band gap", "method": {"name": "HSE06, without phonons or spin–orbit coupling, but for the values that name the coupling", "program": "dft"}, "notes": ["The change that spin–orbit coupling makes to the gap is from HSE06 made self-consistent with it.", "In our tests on 16 gaps under 4 eV, HSE06 with the coupling was 0.2 eV narrower than measured on average, and it can be 1 eV narrower in an ionic crystal.", "The remaining notes are on the crystal's structure and ground state.", "The ground state's two gaps alone don't show whether spin–orbit coupling has inverted the bands."], "values": {"band_gap_eV": 0.77, "gap_type": "direct", "valence_top_at": "Γ", "conduction_bottom_at": "Γ", "least_direct_gap_eV": 0.77, "band_gap_with_spin_orbit_eV": 0.47, "least_direct_gap_with_spin_orbit_eV": 0.47}, "structure": {"cell": {"a": 6.504}, "sites": [["Mg", "1a", 0, 0, 0], ["Hg", "3c", 0, 0.5, 0.5], ["Te", "4e", 0.2473, 0.2473, 0.2473]], "relaxed_in": "r²SCAN+rVV10", "starting_structure": "a calculated one, made by putting other elements into a structure from the Materials Project or the Crystallography Open Database and relaxing it with the learned potential PET-OMat"}, "ground_state": {"method": "r²SCAN+rVV10", "program": "dft", "energy_above_hull_meV_per_atom": 13, "band_gap_eV": 0.37, "band_gap_with_spin_orbit_eV": 0.13, "magnetic_order": "none"}, "notes_on_the_results": {"on_the_method": {"known_error": "In our tests on 27 semiconductors to which it gave under 1 eV, HSE06 missed the measured gap by 0.2 eV on average."}}, "run_times": {"this_property": ["HSE06 single point with band energies (8 atoms, 54 k-points, bands at 1 k-point): 50 s on 16 vCPUs (AMD EPYC).", "HSE06+SOC single point with band energies, 2 runs (8 atoms, 54 k-points): 94 s (bands at 1 k-point) and 2.2 min (bands at 2 k-points) on 32 vCPUs (AMD EPYC).", "Together these used 2.2 vCPU-hours."]}}